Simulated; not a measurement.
{"formula": "Sr3CaMg3", "space_group": "Cmmm", "property": "relaxed structure and formation energy", "method": {"name": "r²SCAN", "program": "dft", "known_error": "On alloys and other crystals with few anions or none in our tests, it missed measured formation enthalpies by 0.05 eV per atom and volumes by 1.5% on average. Its competing phases and elements may have used any of our builds. Put on one zero, their energies agreed within 0.13 meV per atom in nine of ten, but about one magnetic run in fifty ended in another state."}, "notes": ["A learned potential took the relaxation's first steps, and DFT finished it. No distortion of lower symmetry was looked for, except any that an order of spins or orbitals brings, so the crystal may be unstable against one.", "The hull is built from a list of measured and predicted phases of these elements, in the same method. Most of those were relaxed by a learned potential and then loosely by DFT, which in a few left the potential's cell as it was.", "The states at the Fermi level are averaged over about 0.1 eV.", "A label such as Sr1 counts that element's sites, in the structure's order.", "The formation energy is relative to fcc Sr (ferromagnetic in r²SCAN, unlike the real metal; the moments lower that metal by about 8 meV per Sr atom), fcc Ca and hcp Mg.", "Our list of phases has no other structure of this formula, so none was compared."], "values": {"formation_energy_eV_per_atom": 0.013, "energy_above_hull_meV_per_atom": 93, "cohesive_energy_eV_per_atom": 1.79, "band_gap_eV": 0.0, "states_at_fermi_level_per_eV_per_atom": 0.78, "unenhanced_sommerfeld_coefficient_mJ_per_K2_per_mol_of_atoms": 1.84, "density_g_per_cm3": 2.26, "volume_Å3_per_atom": 39.53, "magnetic_order": "none", "dimensions_of_bonding": 3, "is_polar": false, "nearest_neighbours_Å": {"Ca–Mg": 3.37, "Sr–Mg": 3.52}, "neighbours": {"Sr1": "6 Mg (2 at 3.72 and 4 at 3.76 Å) and 6 Sr (2 at 4.06, 2 at 4.14 and 2 at 4.17 Å)", "Sr2": "6 Mg (4 at 3.64 and 2 at 3.69 Å), 2 Sr at 4.06 Å and 4 Ca (2 at 4.11 and 2 at 4.22 Å)", "Sr3": "6 Mg (4 at 3.52 and 2 at 3.56 Å), 2 Ca at 4.06 Å and 4 Sr (2 at 4.14 and 2 at 4.17 Å)", "Ca": "6 Mg (2 at 3.37 and 4 at 3.38 Å) and 6 Sr (2 at 4.06, 2 at 4.11 and 2 at 4.22 Å)", "Mg1": "2 Ca at 3.37 Å and 6 Sr (2 at 3.56, 2 at 3.69 and 2 at 3.72 Å)", "Mg2": "2 Ca at 3.38 Å and 6 Sr (2 at 3.52, 2 at 3.64 and 2 at 3.76 Å)"}, "shortest_distances_of_other_pairs_Å": {"Mg–Mg": 3.78}, "lowest_mixture_of_other_formulas": [{"formula": "CaMg2", "space_group": "P6_3/mmc", "share_of_atoms": 0.429, "formation_energy_eV_per_atom": -0.131, "structure_is_from": "the Materials Project"}, {"formula": "Sr", "share_of_atoms": 0.357}, {"formula": "SrMg2", "space_group": "P6_3/mmc", "share_of_atoms": 0.214, "formation_energy_eV_per_atom": -0.111, "structure_is_from": "the Materials Project"}], "energy_above_that_mixture_meV_per_atom": 93}, "structure": {"cell": {"a": 11.103, "b": 12.29, "c": 8.11}, "sites": [["Sr", "4g", 0.2722, 0, 0], ["Sr", "4h", 0.2853, 0, 0.5], ["Sr", "4i", 0, 0.2302, 0], ["Ca", "4j", 0, 0.2275, 0.5], ["Mg", "4k", 0, 0, 0.2669], ["Mg", "8m", 0.25, 0.25, 0.2654]], "relaxed_in": "r²SCAN", "before_relaxation": {"source": "a calculated one from the Alexandria database", "space_group": "Cmmm", "cell": {"a": 11.07, "b": 12.192, "c": 8.107}, "sites": [["Sr", "4g", 0.2727, 0, 0], ["Sr", "4h", 0.2845, 0, 0.5], ["Sr", "4i", 0, 0.2315, 0], ["Ca", "4j", 0, 0.2278, 0.5], ["Mg", "4k", 0, 0, 0.2616], ["Mg", "8m", 0.25, 0.25, 0.263]]}}, "notes_on_the_results": {"notes": ["No lower state came from starting with parallel or opposed spins. The first, coarse run had moments, which died in the relaxation."]}, "run_times": {"relaxation_and_ground_state": ["The learned potential PET-MAD, first guess at the structure, which DFT may not use (14 atoms): 13 s on 4 vCPUs (AMD EPYC).", "r²SCAN single point, 4 runs (14 atoms): from 17 s (96 k-points, light settings) to 51 s (3×3×3 k-mesh, spin-polarised) on 4 vCPUs (AMD EPYC), summing to 1.7 min.", "r²SCAN single point, 7 runs (spin-polarised, light settings): from 15 s (14 atoms, 72 k-points) to 63 s (28 atoms, 48 k-points) on 16 vCPUs, summing to 3.4 min.", "r²SCAN relaxation, 2 runs (14 atoms): 22 s (150 k-points, 4 steps) and 1.8 min (105 k-points, spin-polarised, 9 steps) on 16 vCPUs (AMD EPYC).", "r²SCAN single point with band energies (14 atoms, 96 k-points, bands at 91 k-points): 18 s on 16 vCPUs (AMD EPYC).", "Together these used 1.7 vCPU-hours."]}}